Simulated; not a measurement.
{"formula": "SrMn2Si2", "space_group": "I4/mmm", "property": "magnetic moments under pressure", "method": {"name": "r²SCAN, from cells of slightly less and more volume with the shape and atoms relaxed, at 0 K", "program": "dft", "known_error": "In our tests of r²SCAN on three strongly magnetic metals, the net moment's fall with pressure was within 12% of the measured one in two of them, but three times too small in YFe₂, and in 29 crystals whose d ln m/d ln V was 1 or more, another meta-GGA found no magnetic order in half, and typically differed by a factor of two in the rest."}, "notes": ["r²SCAN can give V, Cr or Mn moments that are too large, or that the real metal lacks, and may then make it far too soft. In one test, on ten metals in which a third or more of the atoms were of those elements and had at least 1 μB, three bulk moduli were 24 to 43% below the measured ones, and the rest within 18%.", "The remaining notes are on the crystal's structure and ground state.", "r²SCAN can give a metal moments that are too large, or that the real one lacks, and can choose the wrong order.", "r²SCAN's large moments on Mn made several metals' volumes over 5% too large in our tests."], "structure": {"cell": {"a": 4.253, "c": 10.524}, "sites": [["Sr", "2a", 0, 0, 0], ["Mn", "4d", 0, 0.5, 0.25], ["Si", "4e", 0, 0, 0.3805]], "relaxed_in": "r²SCAN", "starting_structure": "a calculated one from the Open Quantum Materials Database"}, "values": {"log_moment_slope_with_log_volume": 0.59, "hydrostatic_bulk_modulus_GPa": 67.5}, "ground_state": {"method": "r²SCAN", "program": "dft", "energy_above_hull_meV_per_atom": 0, "magnetic_order": "antiferromagnetic"}, "notes_on_the_results": {"notes": ["With 2% less and more volume (steps of 0.02 in ln V), and the shape and atoms relaxed, in the same magnetic order, the pressure changes by +1.40 and −1.30 GPa, which is a bulk modulus of 67.5 GPa. Each 1% of volume changes a by 0.35% and c by 0.30%.", "The integral of the spin density's size, which is 1.68 μB per atom, changes by −1.20% when squeezed and by +1.15% when stretched, so d ln m/d ln V is 0.59."]}, "run_times": {"this_property": ["r²SCAN relaxation in a fixed cell, 5 runs (5 atoms, 972 k-points, spin-polarised): from 10 s (1 step) to 18 s (3 steps) on 16 vCPUs (Intel Xeon), summing to 73 s."]}}